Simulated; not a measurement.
{"formula": "Cr3IrN", "space_group": "Pm-3m", "property": "relaxed structure and formation energy", "method": {"name": "r²SCAN", "program": "dft", "known_error": "On magnetic metals in our tests, it missed measured formation enthalpies by 0.08 eV per atom and volumes by 2% on average. Its competing phases and elements may have used one too. Put on one zero, their energies agreed within 0.13 meV per atom in nine of ten, but about one magnetic run in fifty ended in another state."}, "notes": ["A learned potential took the relaxation's first steps, and DFT finished it. No distortion of lower symmetry was looked for, except any that an order of spins or orbitals brings, so the crystal may be unstable against one.", "The values with spin–orbit coupling rest on a further run, with no atom moved and the spins started along c. All the others leave it out.", "The hull is built from a list of measured and predicted phases of these elements, in the same method. Most of those were relaxed by a learned potential and then loosely by DFT, which in a few left the potential's cell as it was.", "In our tests the cohesive energies of 22 transition metals missed by 0.4 eV per atom on average, and a compound carries its elements' errors in proportion.", "The states at the Fermi level are averaged over about 0.1 eV.", "Our list of phases has no other structure of this formula, so none was compared.", "r²SCAN can give a metal moments that are too large, or that the real one lacks, and can choose the wrong order.", "r²SCAN puts the magnetic metals Cr, Fe and Co too low in energy beside many of their compounds, so this crystal's energy above the hull may be too high."], "caution": "Some of these results are doubtful; see the notes after them.", "values": {"formation_energy_eV_per_atom": -0.351, "energy_above_hull_meV_per_atom": 94, "cohesive_energy_eV_per_atom": 4.83, "band_gap_eV": 0.0, "states_at_fermi_level_per_eV_per_atom": 0.59, "unenhanced_sommerfeld_coefficient_mJ_per_K2_per_mol_of_atoms": 1.39, "density_g_per_cm3": 10.29, "volume_Å3_per_atom": 11.69, "magnetic_order": "ferrimagnetic", "kind_of_order_is_decided_in_this_method": true, "net_moment_μB_per_formula_unit": 1.69, "formation_energy_with_spin_orbit_eV_per_atom": -0.35, "band_gap_with_spin_orbit_eV": 0.0, "states_at_fermi_level_with_spin_orbit_per_eV_per_atom": 0.61, "dimensions_of_bonding": 3, "is_polar": false, "nearest_neighbours_Å": {"Cr–N": 1.94, "Cr–Ir": 2.74}, "neighbours": {"Cr": "2 N at 1.94 Å (180° apart), 8 Cr at 2.74 Å and 4 Ir at 2.74 Å", "Ir": "12 Cr at 2.74 Å [cuboctahedron]", "N": "6 Cr at 1.94 Å [NCr₆ octahedron]"}, "shortest_distances_of_other_pairs_Å": {"Ir–Ir": 3.88}, "lowest_mixture_of_other_formulas": [{"formula": "CrIr", "space_group": "Pmma", "share_of_atoms": 0.4, "formation_energy_eV_per_atom": -0.249, "structure_is_by_analogy": true}, {"formula": "CrN", "space_group": "Fm-3m", "share_of_atoms": 0.4, "formation_energy_eV_per_atom": -0.862, "structure_is_from": "the Materials Project"}, {"formula": "Cr", "share_of_atoms": 0.2}], "energy_above_that_mixture_meV_per_atom": 94}, "structure": {"cell": {"a": 3.881}, "sites": [["Cr", "3c", 0, 0.5, 0.5], ["Ir", "1a", 0, 0, 0], ["N", "1b", 0.5, 0.5, 0.5]], "relaxed_in": "r²SCAN", "before_relaxation": {"source": "a calculated one from the Materials Project", "space_group": "Pm-3m", "cell": {"a": 3.882}, "sites": [["Cr", "3c", 0, 0.5, 0.5], ["Ir", "1a", 0, 0, 0], ["N", "1b", 0.5, 0.5, 0.5]]}}, "notes_on_the_results": {"notes": ["The formation energy is relative to antiferromagnetic bcc Cr, fcc Ir and N₂ molecules.", "The relaxed crystal is itself among the listed phases, one from the Materials Project, and the Materials Project or the COD lists a sample in its space group.", "A non-collinear magnetic order, of which none was calculated, is likely to be lower.", "In its magnetic order, a distortion strains the crystal by up to 0.2%, which is averaged out in the structure that is given."]}, "run_times": {"relaxation_and_ground_state": ["r²SCAN single point, 21 runs: from 3 s (5 atoms, 686 k-points, light settings) to 18 s (5 atoms, 1,458 k-points, spin-polarised) on 4 vCPUs, summing to 3.1 min.", "r²SCAN single point (10 atoms, 9×9×9 k-mesh, spin-polarised): 4 s on 16 vCPUs (AMD EPYC).", "r²SCAN relaxation, 3 runs (5 atoms, 686 k-points, spin-polarised): from 17 s to 25 s (both of those: 6 steps) on 4 vCPUs (Intel Xeon), summing to 66 s.", "r²SCAN relaxation, 2 runs (spin-polarised): 5 s (10 atoms, 7×7×7 k-mesh, 5 steps) and 13 s (5 atoms, 9×9×9 k-mesh, 7 steps) on 16 vCPUs (AMD EPYC).", "r²SCAN single point with band energies (5 atoms, 1,458 k-points, bands at 333 k-points, spin-polarised): 10 s on 16 vCPUs (AMD EPYC).", "r²SCAN single point with density of states (5 atoms, 384 k-points, 3,072-point k-mesh for the density of states, spin-polarised): 39 s on 4 vCPUs (Intel Xeon).", "r²SCAN+SOC single point with density of states (5 atoms, 384 k-points, 3,072-point k-mesh for the density of states): 47 s on 16 vCPUs (AMD EPYC).", "Together these used 41 vCPU-minutes."]}}